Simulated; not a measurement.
{"formula": "Yb2O3", "space_group": "Ia-3", "property": "electric field gradients and quadrupole couplings", "method": {"name": "r²SCAN", "program": "dft", "known_error": "In our tests on 74 crystals, none a known magnet or with a U, 83 quadrupole couplings lay typically 10% from the measured ones, but small ones can be far off, and in four salts with nearly degenerate d orbitals Fe's Mössbauer splittings were mostly 1.6 to 3 times too large."}, "notes": ["The gradients are for atoms at rest. Vzz is the tensor's principal value of largest size. A coupling is the size of eQVzz/h, for the isotope's tabulated quadrupole moment Q (Stone, IAEA, INDC(NDS)-0833, 2021). A site's number counts its element's sites in the structure's order.", "Spin–orbit coupling is left out, which can move the gradients at and beside Yb. In our tests it moved some heavy elements' by next to nothing, and Bi's in Bi₂Se₃ by over half.", "The gradients are those of the magnetic state, whose order, uneven filling of the orbitals or slight distortion can give a site a gradient or an asymmetry that the structure's symmetry forbids. Where it makes a site's atoms differ, the largest is given. An NQR line leaves out the hyperfine field of that order, which would split it.", "The remaining notes are on the crystal's structure and ground state.", "r²SCAN binds trivalent Yb too weakly, by about 0.6 eV for each Yb atom beyond its usual error, and divalent YbCl₂ by 0.4, in our tests against measurement. It also puts Yb's filled 4f levels too high, which narrows the gap of a compound of divalent Yb or closes it.", "Beside the open 4f shell of trivalent Ce, Eu or Yb, the gap in r²SCAN usually opens at the 4f levels, and was 4 to 8 times too narrow in our tests on five oxides.", "With spin–orbit coupling a gap in r²SCAN is usually too narrow, so it needn't be nearer the real one than the gap without.", "r²SCAN can choose the wrong magnetic order, or give one to a crystal that really has none."], "caution": "Some of these results are doubtful; see the notes after them.", "structure": {"cell": {"a": 10.407}, "sites": [["Yb", "8a", 0, 0, 0], ["Yb", "24d", 0.2825, 0, 0.25], ["O", "48e", 0.098, 0.1402, 0.6307]], "relaxed_in": "r²SCAN", "starting_structure": "a measured one from the Crystallography Open Database"}, "values": {"sites": {"Yb1": {"Vzz_1e21_V_per_m2": null}, "Yb2": {"Vzz_1e21_V_per_m2": null}, "O": {"Vzz_1e21_V_per_m2": 0.76, "asymmetry": 0.87, "Vzz_axis": "at 86° to its shortest bond (to Yb)", "isotope": "17O", "quadrupole_coupling_size_MHz": 0.47, "highest_NQR_line_MHz": 0.127}}}, "ground_state": {"method": "r²SCAN", "program": "dft", "energy_above_hull_meV_per_atom": 0, "magnetic_order": "ferrimagnetic", "kind_of_order_is_decided_in_this_method": false}, "notes_on_the_results": {"notes": ["In 10²¹ V/m², Vzz comes out as +17.0 (asymmetry 0.00) at Yb1 and −9.04 (asymmetry 0.04) at Yb2. That isn't given as a value, since the f shell may be partly filled, and this calculation can't be relied on for which of its orbitals are filled.", "By Löwdin's projections, O's p orbital along the axis of Vzz holds 1.66 electrons, and the two across it 1.66 each on average. These counts move charge from anions to cations, so they compare only between sites with like neighbours, and to about 0.03 electron. In our tests an imbalance of under 0.2 electron followed the gradient poorly.", "Where the asymmetry is near 1, Vzz's sign and axis say little.", "The remaining notes are on the crystal's structure and ground state.", "Only estimates put some other structures of this formula higher, so one may still be lower. They rest partly on a stored DFT result in the DFT code's r²SCAN+rVV10, shifted by a fit to the scale of the DFT code's r²SCAN, and partly on a structure that a learned potential relaxed, and DFT didn't.", "The magnetic order is undecided, since the lowest states are too close to rank with confidence.", "The gap depends on the order: in r²SCAN and on the same k-points, another state, with opposed spins and no net moment, has a gap that is 0.11 eV wider.", "The ground state's band edges weren't searched for again with spin–orbit coupling, so its gap with that may be too wide."]}, "run_times": {"this_property": ["r²SCAN single point with electric field gradients (40 atoms, 4×4×4 k-mesh, spin-polarised): 80 s on 16 vCPUs (AMD EPYC).", "r²SCAN single point (40 atoms, 4×4×4 k-mesh, spin-polarised): 68 s on 16 vCPUs (AMD EPYC).", "Together these used 39 vCPU-minutes."]}}